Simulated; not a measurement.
{"film": "amorphous In–Ga–Zn oxide (In:Ga:Zn = 5:1:3)", "defect": "an oxygen vacancy", "method": "Plane-wave PAW DFT in VASP 6.6.1, with the potentials In_d, Ga_d_GW, Zn, O and H, at 450 eV, in a periodic amorphous cell of about 72 metal atoms, made self-consistent at the one k-point (¼, ¼, ¼). Each run begins with a rough one in PBEsol, which in a charged cell gives a BRMIX warning, as it starts from neutral atoms. Every run is a single point at a structure that r²SCAN relaxed in our DFT code, in a cell that a learned potential had quenched. A defect's structure is a minimum from a search about one site. It needn't be the lowest there, nor its charge the stable one. The cell has one defect for about 100 O, and a uniform background cancels any charge. Its O are matched to the perfect film's by the least movement, which also names any vacant site, and a distance from the defect is from the nearest of that site and its H. The O K edge is the absorption of X-rays by one O's 1s electron, in the dipole approximation, as the mean of three polarisations. The cell is made self-consistent, without spin, with a whole 1s electron or half of one taken from that O and from the cell, in the meta-GGA r²SCAN or LAK. With that density held, the empty levels are found at four special k-points. A line's energy is its level, plus the cost in total energy of the whole hole in the same functional, plus one constant for each method, which puts crystalline ZnO's highest peak at 537.6 eV, the median of seven published spectra, which span 1.1 eV. Lines are Gaussians, 1 eV wide at half height, and there are no vibrations or excitations of a second electron. Everything is for 528 to 548 eV. The edge is where the cross-section first reaches 0.25 Mb, the mean energy is weighted by it, and a peak is a maximum that stands out by 3% of the highest. An initial-state shift is the depth of r²SCAN's 1s level with no hole, less the mean in the perfect cell. For that, the levels of the half of the atoms that lie furthest from the defect are aligned with the perfect cell's. The O is the hydroxyl's, or at a vacancy the one within 4 Å whose level the vacancy changes most, up or down. It's compared with the O at the same site of the perfect film. A film's spectrum would be the mean over all its O. The initial-state shifts aren't corrected for the charged defect's periodic images or background. In, Ga and Zn count as bonded to O within 2.65, 2.35 and 2.5 Å, and to H within 2.45, 2.2 and 2.25, and H to O within 1.3.", "film's_making": "The film is modelled by 6 cubic, periodic and stoichiometric cells of 168 atoms, with no surface and no hydrogen of their own. A learned potential cooled each from a melt, at 10 K/ps from 1,900 to 700 K, at no pressure. 2 more of this film's cells were dropped for beginning to crystallise. r²SCAN relaxed the cells to zero pressure, though a cube keeps a shear stress of about 1 GPa, and aged them: it put a vacancy (neutral, and +2) or a proton at each O, or a hydride beside each metal atom, relaxed, undid that and relaxed again, and kept any form that was over 0.04 eV lower with no O–O or metal–metal bond. A wider search can still find lower ones. A sputtered or ALD film isn't made so, and its structure may differ.", "known_errors": "At three sites in r²SCAN with a whole hole, a 3×3×3 mesh in place of the four k-points changed the cross-section by 1% on average, and moved the edge and peaks by at most 0.1 eV, though a faint peak can come or go. No larger cell was tried, and no second code has repeated a spectrum.", "lab_check": "Six measured peaks of crystalline β-Ga₂O₃, In₂O₃ and Mg(OH)₂ were compared with our nearest ones. On the scale that we had fixed beforehand, from the highest peaks of ZnO and MgO, r²SCAN's with a whole hole were 1.0 eV off on average, or 30% of the peaks' spacing, which misses our bar of 15%. That matched different peaks of MgO, so after seeing the spectra we set the scale here on ZnO alone. On it the miss is 0.5 eV (15%) with a whole hole in either functional, which is no fresh test. Half a hole does as well on the oxides, but gives no separate first peak in the hydroxide. The heights weren't checked, and we found no measured spectrum of a film like these or of a defect.", "series": "O K edges: oxygen vacancies in amorphous In–Ga–Zn oxide (In:Ga:Zn = 5:1:3)", "cell": {"name": "cell 1, site 108", "atoms_with_no_defect": "In40 Ga8 Zn24 O96", "side_Å": 12.89, "film's_density_g/cm³": 6.31}, "charge": "+2", "metals_about_the_vacant_site_in_the_perfect_film": "In2GaZn", "atoms_within_4_Å_of_the_defect_or_described_below,_by_their_numbers_in_this_cell,_xyz_in_Å": "the vacant site: 0.00 0.00 0.00; O 137: 1.93 -1.21 0.36; In 26: 0.35 -1.47 1.76; In 29: 1.90 0.09 -1.35; Zn 62: -0.32 2.48 0.21; O 89: 1.51 2.07 -0.49; O 154: -0.23 -2.84 0.17; Ga 41: -1.74 -2.25 -0.76; O 143: -1.07 2.36 -1.57; O 153: -2.86 -1.08 0.18; O 80: -1.43 -0.86 2.75; O 90: -1.49 -1.53 -2.40; O 147: 0.79 0.99 -3.00; O 159: 1.63 -1.87 -2.18; In 31: -1.38 0.62 -2.95; O 141: 1.67 -0.32 2.94; Zn 58: 3.09 -0.20 1.66; Zn 55: 1.61 -3.08 -0.68; O 104: -2.39 2.69 0.94; Ga 40: -3.10 -0.83 1.97; O 133: -3.31 0.67 -1.92; Zn 64: -2.93 2.45 -0.95; In 5: 0.79 3.07 -2.43", "about_this_form": ["This form is a minimum in r²SCAN, but not in HSE06. Relaxing it in HSE06 in our DFT code led to another structure, with a move of 0.5 Å and a formation energy about 0.1 eV lower. All values here, HSE06's included, are at r²SCAN's structure.", "The film doesn't go back once this defect is undone, so its changes include a lasting rearrangement."], "O": "atom 137", "is": "the most changed O within 4 Å", "neighbours_(and_how_many_O_each_metal_has)": "Zn at 2.01 Å (4 O), In at 2.13 Å (5 O), In at 2.15 Å (5 O), Zn at 2.16 Å (4 O)", "from_the_defect_Å": 2.31, "in_the_perfect_film": "Zn at 1.98 Å (4 O), Zn at 1.98 Å (4 O), Zn at 2.00 Å (4 O), In at 2.16 Å (6 O)", "moved_from_there_Å": 1.07, "initial-state_shift_in_r²SCAN_eV": 0.21, "of_which_the_change_from_the_perfect_film_eV": 0.48, "absorption_in_the_perfect_film": {"cross-section_in_Mb_at_every_0.5_eV_from_528_eV": {"r²SCAN, whole hole": "0.00 0.00 0.00 0.00 0.01 0.02 0.07 0.15 0.28 0.44 0.58 0.65 0.71 0.78 0.77 0.73 0.77 0.92 1.02 1.01 0.97 0.93 0.86 0.79 0.71 0.60 0.52 0.47 0.41 0.32 0.26 0.25 0.25 0.23 0.24 0.26 0.26 0.28 0.32 0.35 0.38", "r²SCAN, half a hole": "0.00 0.00 0.00 0.01 0.03 0.07 0.13 0.22 0.34 0.45 0.51 0.58 0.69 0.75 0.71 0.69 0.83 0.97 1.04 1.14 1.18 1.13 1.11 1.06 0.96 0.85 0.78 0.69 0.53 0.39 0.34 0.33 0.29 0.30 0.31 0.30 0.31 0.33 0.38 0.41 0.41", "LAK, whole hole": "0.00 0.00 0.00 0.00 0.01 0.03 0.08 0.17 0.29 0.45 0.56 0.62 0.69 0.76 0.76 0.72 0.76 0.88 0.97 0.96 0.95 0.91 0.83 0.75 0.67 0.57 0.50 0.45 0.40 0.31 0.26 0.25 0.24 0.22 0.23 0.25 0.26 0.28 0.31 0.35 0.37"}, "peaks_in_eV_(and_Mb)": {"r²SCAN, whole hole": "534.7 (0.79), 537.1 (1.02)", "r²SCAN, half a hole": "534.5 (0.75), 537.9 (1.18)", "LAK, whole hole": "534.7 (0.77), 537.1 (0.98)"}, "edge_eV": {"r²SCAN, whole hole": 531.89, "r²SCAN, half a hole": 531.62, "LAK, whole hole": 531.84}, "mean_energy_eV": {"r²SCAN, whole hole": 538.43, "r²SCAN, half a hole": 538.73, "LAK, whole hole": 538.41}}, "absorption_with_the_defect": {"cross-section_in_Mb_at_every_0.5_eV_from_528_eV": {"r²SCAN, whole hole": "0.00 0.00 0.00 0.01 0.04 0.13 0.25 0.40 0.57 0.80 0.88 0.84 0.82 0.71 0.62 0.61 0.58 0.52 0.47 0.41 0.41 0.46 0.52 0.53 0.50 0.58 0.68 0.67 0.66 0.64 0.57 0.51 0.49 0.47 0.46 0.47 0.45 0.42 0.39 0.35 0.34", "r²SCAN, half a hole": "0.00 0.00 0.00 0.02 0.08 0.20 0.36 0.46 0.59 0.76 0.90 1.05 1.01 0.83 0.76 0.72 0.67 0.62 0.51 0.48 0.52 0.56 0.57 0.53 0.57 0.69 0.73 0.75 0.80 0.76 0.68 0.64 0.60 0.57 0.57 0.56 0.54 0.51 0.45 0.40 0.40", "LAK, whole hole": "0.00 0.00 0.00 0.01 0.08 0.17 0.27 0.42 0.61 0.81 0.84 0.83 0.79 0.66 0.59 0.60 0.56 0.50 0.44 0.38 0.39 0.43 0.47 0.48 0.46 0.54 0.63 0.65 0.65 0.62 0.57 0.51 0.49 0.48 0.48 0.48 0.45 0.41 0.38 0.34 0.34"}, "peaks_in_eV_(and_Mb)": {"r²SCAN, whole hole": "532.9 (0.88), 539.3 (0.53), 541.2 (0.69)", "r²SCAN, half a hole": "533.7 (1.07), 538.8 (0.57), 542.0 (0.80)", "LAK, whole hole": "532.8 (0.85), 541.3 (0.65)"}, "edge_eV": {"r²SCAN, whole hole": 530.99, "r²SCAN, half a hole": 530.64, "LAK, whole hole": 530.9}, "mean_energy_eV": {"r²SCAN, whole hole": 538.78, "r²SCAN, half a hole": 538.82, "LAK, whole hole": 538.72}}, "change_from_the_perfect_film_eV": {"edge": {"r²SCAN, whole hole": -0.9, "r²SCAN, half a hole": -0.98, "LAK, whole hole": -0.94}, "mean energy": {"r²SCAN, whole hole": 0.34, "r²SCAN, half a hole": 0.08, "LAK, whole hole": 0.31}}, "run_times": ["r²SCAN ground state, with core levels and field gradients, in VASP, 2 runs (167 to 168 atoms): 559 to 720 s each on 16 vCPUs (Intel Xeon).", "r²SCAN single point with a core hole, and its absorption at that density, in VASP, 2 runs (167 to 168 atoms): 1,802 to 3,247 s each on 16 vCPUs (AMD EPYC, Intel Xeon).", "r²SCAN single point with half a core hole, and its absorption at that density, in VASP, 2 runs (167 to 168 atoms): 1,707 to 2,467 s each on 16 vCPUs (Intel Xeon).", "LAK single point with a core hole, and its absorption at that density, in VASP, 2 runs (167 to 168 atoms): 2,964 to 3,034 s each on 16 vCPUs (AMD EPYC, Intel Xeon).", "LAK ground state, with core levels and field gradients, in VASP, 2 runs (167 to 168 atoms): 557 to 569 s each on 16 vCPUs (AMD EPYC, Intel Xeon)."]}